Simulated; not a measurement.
{"material": "amorphous La₅₉Ta₃₁Zr₅Te₅ oxide", "nominal_atomic_percent": {"La": 20.63, "O": 65.03, "Ta": 10.84, "Te": 1.75, "Zr": 1.75}, "how_its_cells_were_made": "The learned potential PET-MAD-S 1.6 cooled 6 melts of about 102 atoms (starting temperature 4100 to 4500 K) at 90 to 99 K/ps, with its pressure corrected to DFT's, to 45% of their starting temperature, and then to 300 K in a few ps. VASP, in r²SCAN+rVV10 without spin, then relaxed each glass's atoms and volume at 0 K. Springs kept the hot anions from pairing. So fast a quench leaves more disorder than a real glass has, and the composition may really crystallise or unmix.", "cell": "Number 6 of 6. One cell's values scatter about the glass's.", "atoms_in_the_cell": {"La": 21, "O": 67, "Ta": 11, "Te": 2, "Zr": 2}, "structure": {"method": "A learned potential's quench, last relaxed in r²SCAN+rVV10 by our DFT code.", "cubic_cell_side_angstrom": 11.61, "positions_angstrom": {"La": [[6.35, 0.46, 7.37], [7.02, 5.37, 0.19], [9.45, 10.43, 9.69], [5.83, 4.36, 6.31], [0.52, 8.25, 8.28], [3.2, 0.24, 9.86], [0.76, 3.1, 4.52], [3.76, 0.76, 3.89], [3.6, 6.8, 10.89], [7.55, 2.96, 3.2], [6.99, 10.79, 3.83], [11.07, 2.32, 8.41], [10.21, 0.42, 2.33], [0.87, 11.04, 6.15], [1.53, 6.46, 2.84], [9.45, 8.32, 0.96], [6.95, 6.61, 3.57], [10.11, 5.91, 5.88], [5.7, 1.59, 0.8], [11.05, 5.59, 10.61], [0.98, 9.69, 0.04]], "O": [[5.26, 11.39, 11.14], [8.06, 8.32, 8.17], [8.63, 6.75, 10.58], [7.6, 9.41, 11.33], [6.21, 8.58, 4.57], [6.0, 1.16, 3.1], [5.9, 3.96, 1.63], [8.8, 8.02, 5.04], [5.43, 8.08, 9.63], [11.07, 10.82, 4.24], [3.49, 7.82, 3.72], [8.98, 4.01, 1.12], [3.23, 5.35, 1.32], [9.62, 3.79, 10.06], [10.19, 3.67, 6.47], [4.18, 2.34, 10.77], [1.6, 0.4, 0.04], [11.06, 8.33, 10.49], [10.53, 10.5, 0.52], [11.26, 8.65, 5.89], [4.41, 1.53, 8.35], [4.58, 9.07, 0.17], [7.67, 3.16, 5.5], [7.67, 10.24, 6.21], [10.1, 2.88, 3.5], [10.87, 6.13, 1.33], [2.75, 9.15, 6.85], [2.53, 9.08, 9.63], [2.41, 8.13, 1.25], [7.03, 2.88, 10.79], [3.44, 6.77, 8.32], [1.76, 3.64, 6.72], [1.81, 1.13, 8.08], [8.97, 9.76, 2.94], [2.21, 1.39, 5.5], [9.47, 1.13, 10.02], [8.23, 1.41, 1.18], [8.86, 5.2, 3.71], [11.44, 5.35, 4.05], [4.56, 2.36, 5.83], [1.53, 6.33, 9.95], [7.33, 6.38, 6.37], [5.2, 5.03, 10.22], [8.61, 0.91, 4.3], [0.47, 3.92, 2.01], [11.3, 8.23, 2.93], [3.68, 2.52, 2.17], [4.75, 10.1, 2.85], [4.71, 10.39, 8.72], [9.93, 6.35, 8.29], [11.35, 10.46, 8.36], [1.01, 1.33, 2.58], [10.88, 2.03, 0.47], [3.85, 3.97, 8.11], [8.0, 6.78, 1.65], [5.5, 4.73, 4.01], [8.73, 1.21, 7.28], [6.49, 3.07, 8.16], [5.33, 8.47, 6.85], [11.12, 1.4, 5.95], [0.73, 3.96, 9.29], [5.33, 7.05, 1.75], [7.19, 10.82, 9.18], [2.55, 10.45, 4.53], [5.1, 11.05, 5.45], [0.73, 6.19, 7.09], [2.73, 4.57, 3.86]], "Ta": [[10.27, 4.67, 2.49], [6.04, 9.82, 10.39], [7.23, 8.44, 6.27], [3.04, 2.25, 7.03], [4.2, 8.53, 1.96], [3.95, 8.63, 8.27], [8.93, 2.45, 11.22], [4.11, 4.29, 2.59], [9.28, 2.02, 5.75], [10.37, 9.1, 4.26], [5.16, 3.3, 9.46]], "Te": [[1.14, 2.23, 0.91], [8.12, 6.52, 8.76]], "Zr": [[1.96, 5.18, 8.19], [4.03, 9.3, 5.11]]}}, "density": {"method": "The volume that VASP's r²SCAN+rVV10 gave after the learned potential's quench.", "known_error": "It was 4% from the measured density (root mean square) in 45 oxide glasses and dense films.", "g_per_cm3": 6.81}, "thermal_conductivity": {"method": "Calculated by the harmonic theory of Allen and Feldman, in r²SCAN+rVV10 without spin, by our plane-wave PAW DFT code. That relaxed the cell's atoms again at its volume, to 0.003 eV/Å, and found its force constants by perturbation theory, at 500 eV and Γ. They were interpolated to 4×4×4 wavevectors, with the long-ranged forces of the Born charges. A mode's diffusivity sums its couplings to the others by the heat flux, and we gave that sum's delta function a Gaussian's standard deviation of 0.9 meV, which is four spacings of the lower half of the modes. The modes have Bose–Einstein statistics, and the structure is frozen at every temperature. Anharmonicity, the long free paths of sound waves, any electrons' heat and a film's interfaces are left out.", "known_error": "It usually reads low, and it failed its check on films. For about 55 bulk oxide glasses at room temperature, it gave a median 0.8 of the measured value, and 0.65 to 1.1 for eight in ten. About a quarter of those were measured as diffusivities, which we multiplied by our own heat capacities. For 19 oxide and nitride films the median was 0.8 too, but that range was 0.5 to 1.6, and it predicted the changes between one laboratory's films no better than assuming none. In–Zn and In–Ga–Zn oxides read 0.45 to 0.75, and no oxide of Hf or Zr could be checked. Other temperatures are nearly unchecked, and the cold values can be much lower still, as Si₃N₄'s was at 100 K.", "at_300_k_w_per_m_k": 0.696, "along_x_y_and_z_at_300_k_w_per_m_k": [0.679, 0.696, 0.714], "by_temperature_w_per_m_k": {"100 K": 0.384, "150 K": 0.506, "200 K": 0.593, "250 K": 0.654, "300 K": 0.696, "400 K": 0.748, "500 K": 0.776, "600 K": 0.793}}, "dielectric_response": {"method": "Perturbation theory in r²SCAN+rVV10 by our DFT code, on a shifted 2×2×2 mesh, with the ions' part from the harmonic modes at Γ. One soft mode can dominate that part in a cell.", "known_error": "These weren't themselves checked against measurements. In 356 oxide cells both constants were a median 2% above those of a method in VASP, whose static constant erred by about 25% against measured oxides. That one was 1.6 to 1.8 times too high for five of nine films with much La or Zr, and only 0.4 to 0.6 of the four highest measured constants, those of Nb₂O₅, SrTa₂O₆, LaLuO₃ and a bismuth borate.", "electronic_dielectric_constant": 4.26, "static_dielectric_constant": 23.7, "mean_born_charges_e": {"La": 4.25, "O": -2.51, "Ta": 5.62, "Te": 3.86, "Zr": 4.79}}, "run_times": ["r²SCAN+rVV10 relaxation, perturbation theory with a field and Allen–Feldman sums in our DFT code (103 atoms): 743 s on 16 vCPUs (AMD EPYC)."]}